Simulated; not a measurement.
{"formula": "Y3Ag2Si4", "space_group": "C2/m", "property": "orbital make-up of the electronic states", "method": {"name": "r²SCAN, with Löwdin's projections of the states", "program": "our DFT code", "known_error": "In our tests on 61 crystals, our DFT code and VASP agreed within 0.05 eV on a centre and 1 point on a share nine times in ten, but another choice of orbitals often changes a share by 10 to 60% of itself, and typically moves a centre by 0.1 eV, or by 0.3 for an early metal's d and 0.7 for a metal's p."}, "notes": ["Our DFT code projects the states on free atoms' orbitals, made orthogonal by Löwdin's method, and our own script averages over energy, so counts and shares are approximate.", "A shell's centre is the mean energy of the middle 80% of its filled states, over all its element's atoms, and its marks are the means around their 10% and 90% points. Its count includes its share of the bonds, so a formally empty shell has one too.", "Energies are from the Fermi level, and states are counted down to −12 eV, or −17 for Y 4d and Si 3p. A shell may have gaps between its marks, so its centre is a mean and needn't be a level. Weight in a distant band can pull a mark far out, and the centre too.", "Densities of states are of both spins, and are converged to about 5%, except beside narrow peaks and in dips. Those at the Fermi level are averaged over about 0.1 eV, so beside a steep edge they take in its tail.", "The rest of the states lies in shells that aren't named, such as most elements' outer s, or in no orbital, as between the atoms. Most metals' empty p shells aren't projected on, so their neighbours' counts and shares take in part of that weight.", "The d shell of Y is wide enough to take in part of the neighbours' states, so its weight in the filled states and at the Fermi level can be too high."], "structure": {"cell": {"a": 10.744, "b": 4.228, "c": 8.22, "beta": 103.51}, "sites": [["Y", "2a", 0, 0, 0], ["Y", "4i", 0.339, 0, 0.3264], ["Ag", "4i", 0.3838, 0, 0.7181], ["Si", "4i", 0.0577, 0, 0.3951], ["Si", "4i", 0.279, 0, 0.9508]], "relaxed_in": "r²SCAN", "starting_structure": "a calculated one from the Alexandria database"}, "values": {"filled_shells": {"Y 4d": {"electrons_per_atom": 2.2, "centre_eV": -2.52, "lower_mark_eV": -7.5, "upper_mark_eV": -0.4}, "Ag 4d": {"electrons_per_atom": 9.7, "centre_eV": -6.01, "lower_mark_eV": -6.9, "upper_mark_eV": -4.7}, "Si 3p": {"electrons_per_atom": 3.2, "centre_eV": -3.26, "lower_mark_eV": -7.0, "upper_mark_eV": -1.0}}, "states_at_the_fermi_level_per_eV_per_atom": 0.34, "mean_states_per_eV_per_atom_in_ranges_from_the_fermi_level": {"−1.5 to 0 eV": 0.43, "−0.3 to 0 eV": 0.31, "0 to 0.3 eV": 0.37, "0 to 1.5 eV": 0.31}, "shares_at_the_fermi_level_percent": {"Y 4d": 68, "Si 3p": 16, "Ag 4d": 3, "the rest": 13}, "states_at_the_fermi_level_per_eV_per_atom_of_its_element": {"Y 4d": 0.7, "Ag 4d": 0.047, "Si 3p": 0.13}}, "ground_state": {"method": "r²SCAN", "program": "our DFT code", "energy_above_hull_meV_per_atom": 4, "magnetic_order": "none"}, "notes_on_the_results": {"notes": ["Within 1.5 eV of the Fermi level the density of states, per eV and atom and averaged over about 0.1 eV, is highest (0.64) at −0.80 eV. Within 1.5 eV of the Fermi level it is lowest (0.17) at +1.00 eV."]}, "run_times": {"this_property": ["Our DFT code, r²SCAN single point with density of states (9 atoms, 405 k-points, 2,601-point k-mesh for the density of states): 30 s on 16 vCPUs (AMD EPYC)."]}}